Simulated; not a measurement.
{"formula": "Ta2MnRu5B2", "space_group": "P4/mbm", "property": "magnetic ground state among collinear orders", "method": {"name": "r²SCAN", "program": "dft", "known_error": "On metals of V to Ni other than oxides and halides in our tests, it told rightly whether a magnet has a net moment or is an antiferromagnet in 82 of 96, made strong magnets' net moments 14% too large on average, and gave moments to 13 of 22 that have no magnetic order. Its competing phases and elements may have used any of our builds. Put on one zero, their energies agreed within 0.13 meV per atom in nine of ten, but about one magnetic run in fifty ended in another state."}, "notes": ["The moments are spins alone, and a site's is that within a sphere whose radius is about 0.4 of its atom's shortest bond.", "A label such as Ru1 counts that element's sites, in the structure's order.", "The values with spin–orbit coupling rest on a further run, with no atom moved and the spins started along c. All the others leave it out.", "The polarisation is averaged over about 0.1 eV.", "Moments that are too large can reverse the polarisation's sign, as they do in iron.", "In our tests r²SCAN made most magnetic metals' net moments too large, a few by over half. A weak moment can be several times too large, and even a large one may not be real."], "caution": "Some of these results are doubtful; see the notes after them.", "values": {"magnetic_order": "ferromagnetic", "kind_of_order_is_decided_in_this_method": false, "net_moment_μB_per_formula_unit": 2.85, "magnetisation_T": 0.26, "site_moments_μB": {"Ta": -0.04, "Mn": 3.28, "Ru1": -0.06, "Ru2": -0.04}, "spin_polarisation_at_fermi_level_percent": 43, "with_spin_orbit": {"sizes_of_spin_moments_μB": {"Mn": 3.28}, "net_spin_moment_μB_per_formula_unit": 2.77}, "without_it_on_the_same_k_points": {"sizes_of_spin_moments_μB": {"Mn": 3.28}, "net_spin_moment_μB_per_formula_unit": 2.76}, "list_of_orders": [{"order": "parallel spins", "energy_meV_per_magnetic_atom": 0}, {"order": "spins opposed in half of the Mn–Mn pairs at 2.99 Å and none at 6.52 Å", "energy_meV_per_magnetic_atom": 4.3}, {"order": "spins opposed in none of the Mn–Mn pairs at 2.99 Å and all at 6.52 Å", "energy_meV_per_magnetic_atom": 9.4}, {"order": "spins opposed in none of the Mn–Mn pairs at 2.99 Å and half at 6.52 Å", "energy_meV_per_magnetic_atom": 14.2}, {"order": "spins opposed in all of the Mn–Mn pairs at 2.99 Å and none at 6.52 Å", "energy_meV_per_magnetic_atom": 72}]}, "structure": {"cell": {"a": 9.221, "c": 2.991}, "sites": [["Ta", "4g", 0.177, 0.677, 0], ["Mn", "2a", 0, 0, 0], ["Ru", "2c", 0, 0.5, 0.5], ["Ru", "8j", 0.072, 0.2146, 0.5], ["B", "4g", 0.3756, 0.8756, 0]], "relaxed_in": "r²SCAN", "starting_structure": "a calculated one from the Alexandria database"}, "ground_state": {"method": "r²SCAN", "program": "dft", "energy_above_hull_meV_per_atom": 0}, "notes_on_the_results": {"notes": ["By their coarse meshes of k-points, the list's energies can be several meV off.", "The magnetic order is undecided, since the lowest states are too close to rank with confidence. One of them has opposed spins and no net moment, and the values are for another.", "This is the lowest state found from seven collinear starts. The list's distances and energies, per Mn, are from rougher runs with fewer k-points, on the structure relaxed from parallel spins. With the two compared states relaxed and with the full k-points, the best other state lies 2.4 meV per Mn higher. The list leaves out further states, from +82 up.", "By our own fit to the orders' energies, the couplings compete. So a non-collinear order, which this search leaves out, may be lower."]}}